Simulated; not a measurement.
{"step": "Al(N(CH3)2)3* → Al(N(CH3)2)2* + N(CH3)2*", "covered_by": "(Cp)*, 5 in the cell, or 2.5 a nm²", "abbreviations": {"Cp": "cyclopentadienyl, C5H5"}, "face": "Al₃Sc(111)", "about": "Part of a network of reactions for the thermal atomic layer deposition of Al3Sc on itself. The slab was cut from the crystal at rev-vdW-DF2's lattice (a = 4.094 Å), and is 7.3 Å thick, with its lowest 50% of atoms held and Al and Sc outermost. In rev-vdW-DF2 it had the lowest surface energy of 9 endings of 5 low-index faces that aren't polar, each in its smallest cell, at chemical potentials midway between those of the film's equilibria with its two neighbouring solids. In rev-vdW-DF2's tests of this slab with Cl, CO and an adatom, a finer k-mesh than the energies' moved an energy of adsorption by up to 0.03 eV (2.3%), a wider cell (where the site was the same) by 0.04 eV (2.8%), and more held layers by 0.11 eV (7.6%), where the percentages are of those energies' mean size.", "method": "Plane-wave PAW DFT in our DFT code. rev-vdW-DF2 made the structures and vibrations, from starts that learned potentials proposed, and r²SCAN+rVV10, optB88-vdW and RPBE are single points on those structures. optB88-vdW is close kin to rev-vdW-DF2, so their agreement shows little. RPBE has no dispersion, so it binds large fragments too weakly, to the slab and to each other. A star marks what is adsorbed. Energies are electronic, with no zero-point energy unless they say so. PET-MAD ran with D3 dispersion. The slab is Al84Sc28, with its lowest 56 atoms held, in a cell of 2.03 nm² by 27.5 Å, with a dipole correction. Its k-mesh is 2×2 shifted for structures and 2×2 shifted for energies, which are extrapolated from a Gaussian smearing of 0.2 eV. Each energy had a search for lower electronic states. rev-vdW-DF2's also tested for a magnet, and the other methods have spin only where it found one. In a bond or a structure the slab's atoms are marked (s) and the layer's (l), and z is from the slab's highest atom under the layer alone. Atoms count as bonded within 1.22 times the sum of their covalent radii plus 0.1 Å, and hollows of different stacking aren't told apart. Wavenumbers are with the slab held still, so by the reduced mass the stretch of a bond to one of its atoms is too low, by up to about half where that atom is much the lighter. The layer is held still too, so the stretch of a heavy atom's bond to one of its light atoms can be several times too low. The layer's copies are spectators, and whatever the equation names is added to them. Every structure has that same count, which stay whole on the slab but are arranged anew, and its energy is taken against the layer alone, as its own search arranged it, which needn't be the lowest way. What is added can squeeze the spectators into the rest of a small cell, which can cost more than on a wide face at this coverage. Only a metal atom that is added, bare or in a complex, may bond to spectators, and not if one of its ligands is their like. Any other bond to one counts as another species, and so as another step. Whether such a layer would form, or last at a process's temperature, isn't tested here. Each reactant and product is at its lowest found, in a cell of its own with the whole layer. But Al(N(CH3)2)3* was sought by landing the free molecule, so a lower form may lie behind a barrier. A path may pass through such a form, and the values still count from the given one.", "the_layer_alone_in_rev-vdW-DF2": {"copies_by_their_bonds": {"C to 1 Sc (×5)": 5}}, "search": "The learned potential PET-MAD began 18 scans and 40 guesses with the bonds half made, tried tops in 64 further arrangements of the spectators, and refined the lowest. DFT tried 3 of its lowest paths, and a lower one may exist. Moves between sites, of the spectators too, are taken to be faster than the step.", "known_errors": ["Against 15 barriers of small molecules on Ru, Rh, Ir and NiAl, derived from measurements (three are those of functionals that match molecular beams, one of them RPBE), the mean absolute error was 0.41 eV (46% of the mean size) in rev-vdW-DF2, 0.50 (55%) in r²SCAN+rVV10, 0.35 (39%) in optB88-vdW and 0.16 (18%) in RPBE. On average rev-vdW-DF2 put the 7 from the gas 0.56 eV (77%) too low, the 5 splittings on the surface 0.29 eV (31%) too low and the 3 recombinations 0.28 eV (22%) too high. In rev-vdW-DF2, 29 differences between them of over 0.2 eV (0.87 on average) were 58% off, and 86% had the right sign. So rev-vdW-DF2 missed our pass mark (0.2 eV and 25%, with differences under 50% off and 85% right in sign). RPBE met it. Trends between faces are barely tested. No measured case had a halogen, a precursor or a large ligand, or was on Mo or a silicide.", "In all 26 whole reactions that were checked against tabulated enthalpies (of metal halides, carbonyls and RuO₄), all four methods put the way from the gaseous precursor to the film too far uphill, by a mean 1.6 to 1.9 eV a molecule (47% to 57% of the mean size). Their spread doesn't show this error, and how it's shared among the steps is unknown.", "That check is of clean faces. Among spectators only two values were checked, water's binding among O on Ru and CO's barrier to burning among O on Rh (with 0.44 of a layer, against the measured 0.5), and the mean absolute error was 0.18 eV (20% of the mean size) in rev-vdW-DF2, 0.33 (37%) in r²SCAN+rVV10, 0.18 (21%) in optB88-vdW and 0.27 (30%) in RPBE. These are too few for a pass.", "A lower arrangement may exist. A fragment that is no step's reactant has seldom had such a start.", "Of 161 random states and tops on covered faces, a search twice as long from another seed found one lower by over 0.1 eV for 29 (18%), by 1.12 eV at most, and only a higher one for 25. It found one for 1 of the 2 that had none.", "In 14 random cases with no spin in the narrower cells, VASP's r²SCAN+rVV10 gave the saddles' heights over their two ends within 0.008 eV of this program's on average (1.0% of their mean size), and 0.04 eV at worst."], "outcome": "The top is a saddle that was converged on DFT's forces, with a negative curvature along its mode. DFT relaxations from its two sides gave the structures before and after it. Those could stop at 0.05 eV/Å, so either may be a shelf and no true minimum.", "top_above_the_reactants_eV": {"covered": {"rev-vdW-DF2": 0.75, "r²SCAN+rVV10": 0.86, "optB88-vdW": 0.78, "RPBE": 0.64, "range": "0.22 eV, 29% of their mean size (0.11 eV without RPBE)"}, "clean": {"rev-vdW-DF2": 0.49, "r²SCAN+rVV10": 0.51, "optB88-vdW": 0.54, "RPBE": 0.57}}, "top_above_the_free_molecule_eV": {"covered": {"rev-vdW-DF2": -0.25, "r²SCAN+rVV10": -0.32, "optB88-vdW": -0.47, "RPBE": 2.2, "range": "2.67 eV, 330% of their mean size (0.22 eV without RPBE)", "signs": "differ, but only by RPBE's"}, "clean": {"rev-vdW-DF2": -1.54, "r²SCAN+rVV10": -1.62, "optB88-vdW": -1.59, "RPBE": 0.25}}, "rise_of_the_top_from_the_clean_face_eV": {"rev-vdW-DF2": 1.29, "r²SCAN+rVV10": 1.3, "optB88-vdW": 1.12, "RPBE": 1.95, "range": "0.83 eV, 59% of their mean size (0.18 eV without RPBE)", "signs": "agree"}, "entrance": "PET-MAD pressed the molecule through the layer onto the slab and lifted it off in several ways, and DFT relaxed only the highest point of the lowest one or two, with the height of its centre held and springs that keep its bonds from stretching far, which can raise it. A point whose layer then moved by over 0.8 Å is passed over, so the easiest way in may be lower. It lay 3.9 Å from the slab, and at -0.45 eV against the free molecule in rev-vdW-DF2. So no clear barrier over the gas was seen, but the potential may hide one further in. The layer moved by up to 0.7 Å in that relaxation, so a point further in may lie higher.", "rates": {"about": "By transition-state theory, at kT/h over the highest in free energy of the top and the two sides, with no tunnelling, diffusion or count of equivalent paths. Where two fragments meet, a constant is per site, and is to be multiplied by both coverages. The adsorbate's atoms vibrate harmonically on a rigid slab, with imaginary modes and those under 50 cm⁻¹ raised to that, which understates the entropy of what is loosely bound. They leave out the layer's own vibrations and the entropy of its arrangements. The products apart have no energy here, so no rise to them is counted.", "°C": [200, 300, 400], "forward": {"rev-vdW-DF2_zero_point_change_to_the_top_eV": -0.07, "rev-vdW-DF2_prefactor_over_the_top_at_300_°C_per_s": "1.4e+13", "log10_rate_constant_per_s": {"rev-vdW-DF2": [5.8, 7.1, 8.1], "r²SCAN+rVV10": [4.7, 6.2, 7.3], "optB88-vdW": [5.5, 6.9, 7.9], "RPBE": [7.0, 8.1, 8.9], "range": [2.3, 1.9, 1.6], "range_without_RPBE": [1.1, 0.9, 0.8]}}, "from_the_gas": {"about": "Of an ideal gas that is trapped at every collision, and then either leaves or takes this step, on 15 sites a nm². It assumes a free way to where the path begins, which may be a ready hole in the layer, so the real chance may be orders of magnitude lower.", "collisions_per_site_and_s_at_10_Pa": [6400.0, 5800.0, 5400.0], "log10_chance_per_collision_if_the_way_in_is_free": {"rev-vdW-DF2": [-4.8, -5.2, -5.4], "r²SCAN+rVV10": [-4.1, -4.5, -4.8], "optB88-vdW": [-2.5, -3.2, -3.7], "RPBE": [-30.9, -26.7, -23.7], "range": [28.4, 23.5, 20.0], "range_without_RPBE": [2.3, 2.0, 1.7]}}}, "in_rev-vdW-DF2": {"apart": {"Al(N(CH3)2)3*": "Al to 2 Al and 1 Sc; N to 1 Sc; N to 1 Al"}, "along_the_path": {"before": {"eV_against_the_top_on_the_structures_mesh": -0.69, "parting_Al1–N24_Å": 1.95, "bonded": "Al to 2 Al and 1 Sc; N to 1 Sc; N to 1 Al"}, "top": {"eV_against_the_top_on_the_structures_mesh": 0.0, "parting_Al1–N24_Å": 2.77, "bonded": "Al to 2 Al and 1 Sc; N to 1 Sc; C to 1 Sc; H to 1 Sc; N to 1 Al and 1 Sc"}, "after": {"eV_against_the_top_on_the_structures_mesh": -0.36, "parting_Al1–N24_Å": 4.51, "bonded": "Al to 2 Al and 1 Sc; N to 1 Sc; N to 1 Al and 1 Sc"}}, "at_the_top": {"bonds_to_the_slab_Å": {"Al1–Al(s)": [2.73, 2.8], "Al1–Sc(s)": [2.9], "N6–Sc(s)": [2.33], "C20–Sc(s)": [2.7], "H21–Sc(s)": [2.2], "N24–Al(s)": [2.07], "N24–Sc(s)": [2.57]}, "own_bonds_Å": {"Al1–N6": 1.92, "C2–N6": 1.47, "N6–C7": 1.47, "Al1–N15": 1.83, "C11–N15": 1.46, "N15–C16": 1.45, "C20–H21": 1.14, "C20–N24": 1.46, "N24–C25": 1.47}, "bader_charge_e": -1.08, "bader_charges_e": {"Al1": 1.38, "C2": 0.29, "N6": -1.38, "C7": 0.32, "C11": 0.34, "N15": -1.38, "C16": 0.36, "C20": 0.28, "N24": -1.35, "C25": 0.29}, "work_function_eV": {"the_layer_alone": 3.96, "with_it": 3.77}, "wavenumbers_cm-1": "98i 62 83 90 102 125 133 145 154 165 172 180 203 210 215 234 251 258 259 289 307 323 346 356 381 396 437 491 539 603 885 921 958 1012 1031 1047 1067 1079 1084 1098 1104 1114 1119 1123 1145 1178 1206 1246 1353 1370 1385 1392 1399 1400 1410 1416 1419 1424 1427 1432 1437 1439 1449 1452 1468 1512 2510 2826 2843 2850 2858 2869 2879 2888 2910 2930 2937 2944 2985 3001 3005 3007 3009 3062", "to_the_nearest_spectators_Å": ["H8–H(l) 1.85", "H3–H(l) 1.94", "H4–H(l) 1.95"], "structure_Å": "Al1 0.00 0.00 1.90; C2 0.76 2.51 2.73; H3 0.58 3.59 2.85; H4 1.69 2.39 2.16; H5 0.88 2.08 3.75; N6 -0.36 1.89 2.00; C7 -1.58 2.32 2.69; H8 -1.65 3.42 2.63; H9 -1.57 2.05 3.76; H10 -2.47 1.90 2.21; C11 -1.52 -0.60 4.20; H12 -2.27 -0.16 3.52; H13 -1.88 -1.61 4.48; H14 -1.51 0.02 5.13; N15 -0.19 -0.65 3.60; C16 0.72 -1.29 4.51; H17 1.76 -1.19 4.17; H18 0.66 -0.83 5.51; H19 0.51 -2.38 4.64; C20 2.84 -2.19 2.04; H21 3.77 -2.72 1.62; H22 2.00 -2.88 1.86; H23 3.06 -2.18 3.12; N24 2.61 -0.85 1.52; C25 3.42 0.08 2.32; H26 4.48 -0.24 2.34; H27 3.06 0.13 3.36; H28 3.40 1.08 1.88; Sc(s) -0.38 1.81 -0.33; Al(s) -1.00 -1.05 -0.42; Al(s) 1.82 -0.08 -0.23; Sc(s) 3.88 -1.95 -0.43; H(l) -2.74 4.88 2.30; H(l) 1.32 5.23 2.14; H(l) 3.22 2.83 3.27"}}, "notes": ["In RPBE the reactant lies above the free molecule at this structure, so barriers and rates from that state mean little there."], "notes_on_the_results": {"doubts": ["Al(N(CH3)2)3*, with the layer, moves an atom of the slab by about 1.46 Å, so it doesn't simply lie on the face as that was cut.", "The top, with the layer, moves an atom of the slab by about 1.41 Å, so it doesn't simply lie on the face as that was cut."]}, "run_times": ["a search for a fragment's layers with the learned potential PET-MAD (192 atoms): 4,096 s on 16 vCPUs (AMD EPYC).", "anneals by molecular dynamics, and relaxations with a learned potential, and not DFT (162 atoms): 142 s on one shared H100.", "relaxations with a learned potential, and not DFT (162 atoms): 2 s on one shared H100.", "rev-vdW-DF2 relaxation of a slab in our DFT code, 5 runs (162 atoms): 205 to 1,561 s each on 16 vCPUs (AMD EPYC, Intel Xeon).", "rev-vdW-DF2 single point on a slab in our DFT code, with a search for lower electronic states, 4 runs (162 to 190 atoms): 107 to 334 s each on 16 vCPUs (AMD EPYC, Intel Xeon).", "a search for a fragment's poses with the learned potential PET-MAD (140 atoms): 1,860 s on 16 vCPUs (Intel Xeon).", "a search for a step's saddles with the learned potential PET-MAD, 2 runs (140 to 190 atoms): 808 to 4,060 s each on 16 vCPUs (AMD EPYC, Intel Xeon).", "a search for a fragment's poses among spectators with the learned potential PET-MAD (190 atoms): 2,204 s on 16 vCPUs (Intel Xeon).", "rev-vdW-DF2 search for a saddle and its ends in our DFT code, with the learned potential PET-MAD choosing the steps (190 atoms): 2,020 s on 16 vCPUs (Intel Xeon).", "r²SCAN+rVV10 single point on a slab in our DFT code, with a search for lower electronic states, 2 runs (162 to 190 atoms): 118 to 141 s each on 16 vCPUs (AMD EPYC).", "optB88-vdW single point on a slab in our DFT code, with a search for lower electronic states, 2 runs (162 to 190 atoms): 44 to 47 s each on 16 vCPUs (AMD EPYC).", "RPBE single point on a slab in our DFT code, with a search for lower electronic states, 2 runs (162 to 190 atoms): 36 to 43 s each on 16 vCPUs (AMD EPYC).", "rev-vdW-DF2 force constants of an adsorbate by finite differences in our DFT code, 5 runs (190 atoms): 815 to 1,061 s each on 16 vCPUs (AMD EPYC)."]}